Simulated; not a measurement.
{"formula": "Rb2PuBr4Cl2", "space_group": "C2/m", "property": "magnetic ground state among collinear orders", "method": {"name": "r²SCAN+rVV10", "program": "dft", "known_error": "On compounds of Ce, Yb and the actinides in our tests, it told rightly whether a magnet has a net moment or is an antiferromagnet in 29 of 41, and gave moments to 30 of 43 that have no magnetic order."}, "notes": ["The moments are spins alone, and a site's is that within a sphere whose radius is about 0.4 of its atom's shortest bond.", "The values with spin–orbit coupling rest on a further run, with no atom moved and the spins started along c. All the others leave it out. A small change in an actinide's spin doesn't show that the coupling matters little.", "A partly filled 5f shell has several states in r²SCAN, and a calculation can end in one that is up to 0.1 eV per atom above the lowest, with another gap and another ranking of the magnetic orders.", "The moments on plutonium are the spins alone, without the orbital moment, which opposes the spin and is usually as large or larger. The real moments on plutonium, and their order, may be quite different, or they may vanish.", "r²SCAN puts the filled 5f levels of plutonium too high and the empty ones too low, so the real gap may be much wider than r²SCAN's, as it was by 1.5 to 2 eV in our tests of three dioxides."], "caution": "Some of these results are doubtful; see the notes after them.", "structure": {"cell": {"a": 12.585, "b": 7.555, "c": 6.271, "beta": 96.12}, "sites": [["Rb", "4i", 0.3403, 0, 0.7208], ["Pu", "2a", 0, 0, 0], ["Br", "8j", 0.099, 0.258, 0.7809], ["Cl", "4i", 0.1574, 0, 0.2973]], "relaxed_in": "r²SCAN+rVV10", "starting_structure": "a calculated one from the Alexandria database"}, "values": {"magnetic_order": "antiferromagnetic", "kind_of_order_is_decided_in_this_method": true, "net_moment_μB_per_formula_unit": 0.0, "site_moments_μB": {"Pu": [3.89, -3.89], "Br": [0.03, -0.03]}, "with_spin_orbit": {"sizes_of_spin_moments_μB": {"Pu": 3.69}}, "without_it_on_the_same_k_points": {"sizes_of_spin_moments_μB": {"Pu": 3.89}}, "list_of_orders": [{"order": "the ground state's order (spins opposed in none of the Pu–Pu pairs at 6.27 Å and half at 7.34 Å)", "energy_meV_per_magnetic_atom": -1.4}, {"order": "spins opposed in all of the Pu–Pu pairs at 6.27 Å and half at 7.34 Å", "energy_meV_per_magnetic_atom": -1.3}, {"order": "spins opposed in none of the Pu–Pu pairs at 6.27 Å and all at 7.34 Å", "energy_meV_per_magnetic_atom": -0.8}, {"order": "spins opposed in all of the Pu–Pu pairs at 6.27 Å and all at 7.34 Å", "energy_meV_per_magnetic_atom": -0.6}, {"order": "parallel spins", "energy_meV_per_magnetic_atom": 0}]}, "ground_state": {"method": "r²SCAN+rVV10", "program": "dft", "energy_above_hull_meV_per_atom": 4}, "notes_on_the_results": {"notes": ["By their coarse meshes of k-points, the list's energies can be several meV off.", "Spins are parallel out to 6.27 Å, and opposed in half of the Pu–Pu pairs at 7.34 Å and in all at 7.56 Å. The spins form alternating (110) layers, 6.5 Å apart. With its spins parallel, the net moment is 4.00 μB per formula unit, which counts the spin outside the spheres too.", "This is the lowest state found from ten collinear starts. The list's distances and energies, per Pu, are from rougher runs with fewer k-points, on the structure relaxed from parallel spins. With the full k-points, and relaxed only where that promised a gain, this state lies 1.2 meV per Pu below parallel spins. Relaxing this order promised next to no gain, so its structure is the one to which the parallel start relaxed. The list leaves out further states, from −0.3 up."]}}